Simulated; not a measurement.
{"formula": "CaAgAu2Ga2", "space_group": "P-3m1", "property": "surface energy and work function", "of": {"face": "(0 0 0 1)", "termination": "half a plane of Ag, with AuGa at 1.43 Å beneath it as cut"}, "method": {"name": "r²SCAN on a slab", "program": "dft", "known_error": "In our r²SCAN tests, work functions were 0.2 eV too low on average and up to 0.7 (37 faces of 16 crystals), and five elements' mean surface energies within 21% of measurement; compounds' are untested."}, "notes": ["The surface stress is rough: in our test on one face of a metal, it went from 0.8 to 1.9 N/m with the mesh and the thickness.", "The cut leaves half of one plane on each side, and a face that ends in a whole plane can have very different values.", "The cut breaks 17.4 Ag–Au (2.96 Å), 17.4 Ag–Ga (2.93 Å), 11.6 Au–Ga (2.86 Å) and 5.8 Ca–Ag (3.41 Å) bonds per nm², for the two new faces together.", "The slab is bare and stoichiometric. A learned potential (PET-OMat) chose its cut and starting positions, from which r²SCAN relaxed it. A reconstruction may have been missed, and no other thickness was tried.", "The values leave out spin–orbit coupling."], "values": {"surface_energy_J_per_m2": 0.88, "work_function_eV": 4.23, "tensile_surface_stress_averaged_over_directions_N_per_m": 0.3, "outer_atoms_move_out_from_slab_middle_A": {"Ag": -0.47}}, "structure": {"cell": {"a": 4.463, "c": 6.825}, "sites": [["Ca", "1a", 0, 0, 0], ["Ag", "1b", 0, 0, 0.5], ["Au", "2d", "1/3", "2/3", 0.2865], ["Ga", "2d", "1/3", "2/3", 0.7053]], "relaxed_in": "r²SCAN", "starting_structure": "a calculated one from the Alexandria database", "slab": {"atoms": 24, "thickness_A": 13.6, "surface_cell": {"a": 4.46, "b": 7.73, "gamma": 90.0}}}, "ground_state": {"method": "r²SCAN", "program": "dft", "energy_above_hull_meV_per_atom": 18, "magnetic_order": "none"}, "notes_on_the_results": {"notes": ["Another cut of this face gives 0.92 J/m², as the mean of its two sides."]}, "run_times": {"this_property": ["The learned potential PET-OMat, first guess at the structure, which DFT may not use (6 atoms): 7 s on 4 vCPUs (Intel Xeon).", "The learned potential PET-OMat, screening and relaxations of candidate slabs, 3 runs (at most 112 atoms): from 26 s (1 face) to 4.5 min (12 faces) on 16 vCPUs (AMD EPYC), summing to 5.9 min.", "r²SCAN relaxation in a fixed cell, 5 runs (cell with vacuum): from 11 s (12 atoms, 81 k-points, 5 steps) to 3.5 min (48 atoms, 30 k-points, 5 steps) on 16 vCPUs, summing to 7.3 min.", "r²SCAN single point, 6 runs: from 21 s (12 atoms, 910 k-points) to 2.0 min (24 atoms, 104 k-points, cell with vacuum) on 16 vCPUs, summing to 6.9 min.", "r²SCAN single point, 4 runs: from 27 s (6 atoms, 1,690 k-points) to 1.7 min (6 atoms, 1,768 k-points) on 4 vCPUs (Intel Xeon), summing to 4.0 min.", "Together these used 5.6 vCPU-hours.", "These runs were for 5 cuts of its faces together."]}}